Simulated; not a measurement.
{"formula": "Sr2Zn2As3", "space_group": "C2/m", "property": "Bader charges", "method": {"name": "r²SCAN, with Bader's analysis of the density", "program": "our DFT code", "known_error": "In our tests on over 100 crystals, our DFT code's and VASP's mean charges of an element differed by 0.01 e in the median, and by about 0.3 e at most, in perchlorates, where our DFT code's match a calculation with all the electrons."}, "notes": ["Sites are numbered by element in the order of the structure's list, and are given only where an element's atoms differ by 0.05 e or more.", "A Bader charge is not an oxidation state: in a salt it's usually smaller, and in an alloy it also counts how the atoms share the space.", "Our own script averages the atoms' charges, and gives any maximum of the density on a bond between two like atoms of a non-metal or metalloid to those atoms."], "caution": "The crystal's structure or ground state is in some doubt; see the notes after the results.", "values": {"mean_charges_e": {"Sr": 1.43, "Zn": 0.48, "As": -1.27}, "charges_of_unlike_sites_e": {"Zn1": 0.52, "Zn2": 0.45, "As1": -1.28, "As2": -1.34, "As3": -1.2}, "mean_basin_volumes_Å3": {"Sr": 19.3, "Zn": 15.9, "As": 32.5}}, "structure": {"cell": {"a": 16.283, "b": 4.279, "c": 11.97, "beta": 126.32}, "sites": [["Sr", "4i", 0.1069, 0, 0.4505], ["Sr", "4i", 0.2336, 0, 0.8368], ["Zn", "4i", 0.088, 0, 0.1494], ["Zn", "4i", 0.4619, 0, 0.1868], ["As", "4i", 0.109, 0, 0.9564], ["As", "4i", 0.3498, 0, 0.7058], ["As", "4i", 0.4252, 0, 0.3751]], "relaxed_in": "r²SCAN", "starting_structure": "a measured one from the Crystallography Open Database"}, "ground_state": {"method": "r²SCAN", "program": "our DFT code", "energy_above_hull_meV_per_atom": 0, "magnetic_order": "none"}, "notes_on_the_results": {"notes": ["The remaining notes are on the crystal's structure and ground state.", "In r²SCAN, a gap as narrow as this crystal's is often half the real one, or less."]}, "run_times": {"this_property": ["Our DFT code, r²SCAN single point with Bader charges (14 atoms, 120 k-points): 40 s on 4 vCPUs (Intel Xeon)."]}}